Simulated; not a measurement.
{"formula": "LuNiBC", "space_group": "P4/nmm", "property": "Bader charges", "method": {"name": "r²SCAN, with Bader's analysis of the density", "program": "our DFT code", "known_error": "In our tests on over 100 crystals, our DFT code's and VASP's mean charges of an element differed by 0.01 e in the median, and by about 0.3 e at most, in perchlorates, where our DFT code's match a calculation with all the electrons."}, "notes": ["A Bader charge is not an oxidation state: in a salt it's usually smaller, and in an alloy it also counts how the atoms share the space.", "Our own script averages the atoms' charges, and gives any maximum of the density on a bond between two like atoms of a non-metal or metalloid to those atoms.", "Electrons between the atoms, as in an electride, count as an atom's unless the density has a maximum there."], "structure": {"origin_choice": 2, "cell": {"a": 3.476, "c": 7.515}, "sites": [["Lu", "2c", 0.25, 0.25, 0.3394], ["Ni", "2a", 0.75, 0.25, 0], ["B", "2c", 0.25, 0.25, 0.8495], ["C", "2c", 0.25, 0.25, 0.6511]], "relaxed_in": "r²SCAN", "starting_structure": "a calculated one from the Materials Project"}, "values": {"mean_charges_e": {"Lu": 1.86, "Ni": -0.14, "B": 0.53, "C": -2.24}, "mean_basin_volumes_Å3": {"Lu": 12.4, "Ni": 11.6, "B": 6.3, "C": 15.1}}, "ground_state": {"method": "r²SCAN", "program": "our DFT code", "energy_above_hull_meV_per_atom": 0, "magnetic_order": "none"}, "run_times": {"this_property": ["Our DFT code, r²SCAN single point with Bader charges (8 atoms, 968 k-points): 26 s on 4 vCPUs (AMD EPYC)."]}}